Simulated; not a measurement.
{"formula": "Ca3GaSn12", "space_group": "P4/mmm", "property": "relaxed structure and formation energy", "method": {"name": "r²SCAN", "program": "dft", "known_error": "On alloys and other crystals with few anions or none in our tests, it missed measured formation enthalpies by 0.05 eV per atom and volumes by 1.5% on average. Its competing phases and elements may have used any of our builds. Put on one zero, their energies agreed within 0.13 meV per atom in nine of ten, but about one magnetic run in fifty ended in another state."}, "notes": ["A learned potential took the relaxation's first steps, and DFT finished it. No distortion of lower symmetry was looked for, except any that an order of spins or orbitals brings, so the crystal may be unstable against one.", "The values with spin–orbit coupling rest on a further run, with no atom moved. All the others leave it out.", "The hull is built from a list of measured and predicted phases of these elements, in the same method. Most of those were relaxed by a learned potential and then loosely by DFT, which in a few left the potential's cell as it was.", "The states at the Fermi level are averaged over about 0.1 eV.", "A label such as Ca1 counts that element's sites, in the structure's order.", "The formation energy is relative to fcc Ca, α-Ga and grey Sn.", "Our list of phases has no other structure of this formula, so none was compared.", "r²SCAN puts grey tin, the reference for Sn, about 0.1 eV per atom too far below white tin, the metal (against the real difference in Mehl et al., arXiv:2010.07168). So a metal's formation energy can be about 0.1 eV too high for each Sn atom, as our fit to measured intermetallics also finds, with a wide scatter. That changes its energy above the hull only where elemental Sn is a competing phase."], "structure": {"cell": {"a": 4.711, "c": 18.992}, "sites": [["Ca", "1a", 0, 0, 0], ["Ca", "2g", 0, 0, 0.2493], ["Ga", "1b", 0, 0, 0.5], ["Sn", "1c", 0.5, 0.5, 0], ["Sn", "1d", 0.5, 0.5, 0.5], ["Sn", "2h", 0.5, 0.5, 0.2534], ["Sn", "4i", 0, 0.5, 0.1253], ["Sn", "4i", 0, 0.5, 0.3794]], "relaxed_in": "r²SCAN", "before_relaxation": {"source": "a calculated one from the Alexandria database", "space_group": "P4/mmm", "cell": {"a": 4.734, "c": 19.15}, "sites": [["Ca", "1a", 0, 0, 0], ["Ca", "2g", 0, 0, 0.2481], ["Ga", "1b", 0, 0, 0.5], ["Sn", "1c", 0.5, 0.5, 0], ["Sn", "1d", 0.5, 0.5, 0.5], ["Sn", "2h", 0.5, 0.5, 0.2552], ["Sn", "4i", 0, 0.5, 0.1258], ["Sn", "4i", 0, 0.5, 0.379]]}}, "values": {"formation_energy_eV_per_atom": -0.197, "energy_above_hull_meV_per_atom": 120, "cohesive_energy_eV_per_atom": 3.21, "band_gap_eV": 0.0, "states_at_fermi_level_per_eV_per_atom": 0.38, "unenhanced_sommerfeld_coefficient_mJ_per_K2_per_mol_of_atoms": 0.9, "density_g_per_cm3": 6.36, "volume_Å3_per_atom": 26.35, "magnetic_order": "none", "formation_energy_with_spin_orbit_eV_per_atom": -0.195, "band_gap_with_spin_orbit_eV": 0.0, "states_at_fermi_level_with_spin_orbit_per_eV_per_atom": 0.39, "dimensions_of_bonding": 3, "is_polar": false, "nearest_neighbours_Å": {"Ga–Sn": 3.29, "Sn–Sn": 3.29, "Ca–Sn": 3.33}, "neighbours": {"Ca1 and Ca2": "12 Sn at 3.33 to 3.41 Å [cuboctahedron]", "Ga": "12 Sn (8 at 3.29 and 4 at 3.33 Å) [cuboctahedron]", "Sn1, Sn3 and Sn4": "4 Ca at 3.33 to 3.35 Å and 8 Sn at 3.33 to 3.39 Å [cuboctahedron]", "Sn2": "8 Sn at 3.29 Å and 4 Ga at 3.33 Å [cuboctahedron]", "Sn5": "2 Ga at 3.29 Å, 8 Sn (2 at 3.29, 4 at 3.33 and 2 at 3.36 Å) and 2 Ca at 3.41 Å [cuboctahedron]"}, "lowest_mixture_of_other_formulas": [{"formula": "Sn", "share_of_atoms": 0.438}, {"formula": "CaSn2", "space_group": "R-3m", "share_of_atoms": 0.375, "formation_energy_eV_per_atom": -0.548, "structure_is_by_analogy": true}, {"formula": "CaGaSn", "space_group": "P6_3/mmc", "share_of_atoms": 0.188, "formation_energy_eV_per_atom": -0.595, "structure_is_from": "the Materials Project"}], "energy_above_that_mixture_meV_per_atom": 120}, "notes_on_the_results": {"notes": ["No moments survive from a start with parallel spins."]}, "run_times": {"relaxation_and_ground_state": ["The learned potential PET-MAD, first guess at the structure, which DFT may not use (16 atoms): 11 s on 4 vCPUs (Intel Xeon).", "r²SCAN single point, 3 runs (16 atoms): from 15 s (72 k-points, light settings) to 38 s (72 k-points, spin-polarised, light settings) on 4 vCPUs (Intel Xeon), summing to 81 s.", "r²SCAN relaxation, 2 runs (16 atoms): 22 s (512 k-points, 3 steps) and 32 s (98 k-points, 5 steps) on 16 vCPUs (Intel Xeon).", "r²SCAN single point with band energies (16 atoms, 144 k-points, bands at 75 k-points): 19 s on 16 vCPUs (Intel Xeon).", "r²SCAN single point with density of states (16 atoms, 50 k-points, 400-point k-mesh for the density of states): 30 s on 16 vCPUs (Intel Xeon).", "r²SCAN+SOC single point with density of states (16 atoms, 50 k-points, 400-point k-mesh for the density of states): 54 s on 16 vCPUs (Intel Xeon).", "Together these used 48 vCPU-minutes."]}}